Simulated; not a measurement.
{"formula": "VO(PO4)", "space_group": "Cc", "property": "spin–orbit splittings at the band edges", "method": {"name": "r²SCAN with spin–orbit coupling", "program": "dft", "known_error": "In our tests on 11 semiconductors with no atom heavier than tellurium, r²SCAN's split-off energies were typically 5% under the measured ones (in Carrier and Wei, arXiv:cond-mat/0403409), while its gaps are usually too narrow, and its spin splittings have had only one test against measurement (Sakano et al., arXiv:1205.3005)."}, "notes": ["The bands, and so the gap, were made self-consistent with spin–orbit coupling, with no atom moved.", "Coordinates of k are in the reciprocal axes of the conventional cell.", "The remaining notes are on the crystal's structure and ground state.", "In our tests on thirteen oxides of pentavalent V, the gap in r²SCAN was from 13% narrower than the measured one to 30% wider, and more often wider."], "structure": {"cell": {"a": 7.241, "b": 6.946, "c": 7.253, "beta": 116.2}, "sites": [["V", "4a", 0, 0.2308, 0], ["P", "4a", 0.2084, 0.3753, 0.7094], ["O", "4a", 0.0482, 0.4936, 0.0433], ["O", "4a", 0.0989, 0.2445, 0.7983], ["O", "4a", 0.1932, 0.1548, 0.1932], ["O", "4a", 0.3059, 0.2461, 0.6056], ["O", "4a", 0.3739, 0.4956, 0.8789]], "relaxed_in": "r²SCAN", "starting_structure": "a calculated one from the Materials Project"}, "values": {"r²SCAN_gap_without_the_coupling_eV": 2.03, "r²SCAN_gap_with_the_coupling_eV": 2.03, "valence_top_at": "zone-boundary point k = (0.5, 0.5, −0.5)", "conduction_bottom_at": "Γ", "valence_spin_splitting_meV": 0, "valence_spin_splitting_coefficient_α_eV_Å": "under 0.05", "conduction_spin_splitting_meV": 0, "conduction_spin_splitting_coefficient_α_eV_Å": "under 0.05"}, "ground_state": {"method": "r²SCAN", "program": "dft", "energy_above_hull_meV_per_atom": 0, "magnetic_order": "none"}, "notes_on_the_results": {"notes": ["Without the coupling, neither edge is a threefold level that lies clear of the other bands, so no split-off energy is given.", "Spins at the valence edge: the band's two branches lie within 1 meV of each other. Near the zone-boundary point k = (0.5, 0.5, −0.5) they have no splitting that is linear in k, or one with a coefficient under 0.05 eV Å.", "Spins at the conduction edge: the band's two branches lie within 1 meV of each other. Near Γ they have no splitting that is linear in k, or one with a coefficient under 0.05 eV Å. The fit gives about 0.006, which is too small to be resolved here."]}, "run_times": {"this_property": ["r²SCAN+SOC single point with band energies (14 atoms, 75 k-points, with a search for the band edges over many further k-points): 21 s on 16 vCPUs (AMD EPYC)."]}}